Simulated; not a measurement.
{"formula": "MnB4", "space_group": "Immm", "property": "magnetic moments under pressure", "method": {"name": "r²SCAN, from cells of slightly less and more volume with the shape and atoms relaxed, at 0 K", "program": "dft", "known_error": "In our tests of r²SCAN on three strongly magnetic metals, the net moment's fall with pressure was within 12% of the measured one in two of them, but three times too small in YFe₂, and in 29 crystals whose d ln m/d ln V was 1 or more, another meta-GGA found no magnetic order in half, and typically differed by a factor of two in the rest."}, "notes": ["The remaining notes are on the crystal's structure and ground state.", "A real form can lie above another if it is made at high pressure or temperature. DFT can also misrank two forms, as r²SCAN puts rutile above anatase, and hcp Co above bcc.", "r²SCAN can give a metal moments that are too large, or that the real one lacks, and can choose the wrong order."], "caution": "The crystal's structure or ground state is in some doubt; see the notes after the results.", "values": {"log_moment_slope_with_log_volume": 1.73, "hydrostatic_bulk_modulus_GPa": 277}, "measured": ["Measured on MnB4 (monoclinic, Peierls-distorted, P21/c): bulk modulus 254 GPa (synchrotron powder X-ray diffraction in diamond anvil cell)."], "structure": {"cell": {"a": 2.948, "b": 4.618, "c": 5.346}, "sites": [["Mn", "2a", 0, 0, 0], ["B", "8l", 0, 0.2033, 0.3406]], "relaxed_in": "r²SCAN", "starting_structure": "a calculated one from the Materials Project"}, "ground_state": {"method": "r²SCAN", "program": "dft", "energy_above_hull_meV_per_atom": 12, "magnetic_order": "antiferromagnetic"}, "notes_on_the_results": {"notes": ["With 2% less and more volume (steps of 0.02 in ln V), and the shape and atoms relaxed, in the same magnetic order, the pressure changes by +5.76 and −5.32 GPa, which is a bulk modulus of 277 GPa. Each 1% of volume changes a by 0.39%, b by 0.39% and c by 0.22%.", "The integral of the spin density's size, which is 0.19 μB per atom, changes by −3.27% when squeezed and by +3.64% when stretched, so d ln m/d ln V is 1.73.", "The remaining notes are on the crystal's structure and ground state.", "The crystal lies 12 meV per atom above another structure of this formula, one from the Materials Project in space group Pnnm."]}, "run_times": {"this_property": ["r²SCAN relaxation in a fixed cell, 6 runs (10 atoms, 1,232 k-points, spin-polarised): from 22 s (1 step) to 44 s (3 steps) on 16 vCPUs, summing to 3.1 min."]}}